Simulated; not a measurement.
{"formula": "La2Al3Ge4", "space_group": "Cmce", "property": "orbital make-up of the electronic states", "method": {"name": "r²SCAN, with Löwdin's projections of the states", "program": "our DFT code", "known_error": "In our tests on 61 crystals, our DFT code and VASP agreed within 0.05 eV on a centre and 1 point on a share nine times in ten, but another choice of orbitals often changes a share by 10 to 60% of itself, and typically moves a centre by 0.1 eV, or by 0.3 for an early metal's d and 0.7 for a metal's p."}, "notes": ["Our DFT code projects the states on free atoms' orbitals, made orthogonal by Löwdin's method, and our own script averages over energy, so counts and shares are approximate.", "A shell's centre is the mean energy of the middle 80% of its filled states, over all its element's atoms, and its marks are the means around their 10% and 90% points. Its count includes its share of the bonds, so a formally empty shell has one too.", "Energies are from the Fermi level, and states are counted down to −12 eV, or −17 for La 5d, Al 3p, Ge 4s and Ge 4p. A shell may have gaps between its marks, so its centre is a mean and needn't be a level. Weight in a distant band can pull a mark far out, and the centre too.", "Densities of states are of both spins, and are converged to about 5%, except beside narrow peaks and in dips. Those at the Fermi level are averaged over about 0.1 eV, so beside a steep edge they take in its tail.", "The rest of the states lies in shells that aren't named, such as most elements' outer s, or in no orbital, as between the atoms. Most metals' empty p shells aren't projected on, so their neighbours' counts and shares take in part of that weight.", "The d shell of La is wide enough to take in part of the neighbours' states, so its weight in the filled states and at the Fermi level can be too high.", "The f shell of La is empty in the free atom, so its count is mixed in from other states, and its weight in the filled states and at the Fermi level depends much on the projection."], "values": {"filled_shells": {"La 5d": {"electrons_per_atom": 2.2, "centre_eV": -3.3, "lower_mark_eV": -8.6, "upper_mark_eV": -0.9}, "La 4f": {"electrons_per_atom": 0.2, "centre_eV": -1.86, "lower_mark_eV": -5.3, "upper_mark_eV": -0.4}, "Al 3p": {"electrons_per_atom": 1.8, "centre_eV": -4.74, "lower_mark_eV": -9.9, "upper_mark_eV": -1.7}, "Ge 4s": {"electrons_per_atom": 1.3, "centre_eV": -8.72, "lower_mark_eV": -10.8, "upper_mark_eV": -3.5}, "Ge 4p": {"electrons_per_atom": 2.8, "centre_eV": -3.16, "lower_mark_eV": -6.5, "upper_mark_eV": -1.1}}, "states_at_the_fermi_level_per_eV_per_atom": 0.31, "mean_states_per_eV_per_atom_in_ranges_from_the_fermi_level": {"−1.5 to 0 eV": 0.28, "−0.3 to 0 eV": 0.22, "0 to 0.3 eV": 0.37, "0 to 1.5 eV": 0.66}, "shares_at_the_fermi_level_percent": {"La 5d": 33, "Ge 4p": 23, "Al 3p": 14, "La 4f": 7, "Ge 4s": 5, "the rest": 17}, "states_at_the_fermi_level_per_eV_per_atom_of_its_element": {"La 5d": 0.46, "La 4f": 0.1, "Al 3p": 0.13, "Ge 4s": 0.037, "Ge 4p": 0.16}}, "structure": {"cell": {"a": 6.177, "b": 15.17, "c": 8.002}, "sites": [["La", "8f", 0, 0.1136, 0.4169], ["Al", "4a", 0, 0, 0], ["Al", "8e", 0.25, 0.2843, 0.25], ["Ge", "8e", 0.25, 0.4505, 0.25], ["Ge", "8f", 0, 0.1878, 0.053]], "relaxed_in": "r²SCAN", "starting_structure": "a calculated one from the Materials Project"}, "ground_state": {"method": "r²SCAN", "program": "our DFT code", "energy_above_hull_meV_per_atom": 41, "magnetic_order": "none"}, "notes_on_the_results": {"notes": ["Within 1.5 eV of the Fermi level the density of states, per eV and atom and averaged over about 0.1 eV, is highest (0.91) at the upper end of that range. Within 1.5 eV of the Fermi level it is lowest (0.14) at −0.40 eV."]}, "run_times": {"this_property": ["Our DFT code, r²SCAN single point with density of states (18 atoms, 180 k-points, 1,152-point k-mesh for the density of states): 75 s on 16 vCPUs (AMD EPYC)."]}}